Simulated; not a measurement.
{"molecule": "SiMe2(NiPr2)", "what": "The cross section and rate for the ionisation of (diisopropylamido)dimethylsilicon by electrons, with its polarisability, in the gas", "formula": "C8H20NSi", "ligands": {"Me": "methyl", "NiPr2": "diisopropylamido"}, "about": "Each species is calculated as one molecule in vacuum, in its lowest form found. Molecules are chosen to fill series, and some have never been made.", "series": ["The ions of MMe2(NiPr2), in the gas", "The ions of Si(NiPr2)X2, in the gas", "The ions of SiMe2X, in the gas", "The ions of SiMeₙ(NiPr2), in the gas"], "method": {"structure": "The lowest form found of the neutral, a doublet, from starts that the learned potential OrbMol-v2 proposed. It was relaxed in ωB97X-D3(BJ), in PySCF.", "cross_section": "The binary-encounter-Bethe (BEB) model of Kim and Rudd (Phys. Rev. A 50, 3954), a formula with no fitted constant, on the binding and kinetic energies of Hartree–Fock orbitals from PySCF 2.15.1. Those are in def2-TZVP. The level with the largest share (97%) of the orbital that ωB97X-D3(BJ)'s ion lacks is moved to ωB97M-V's vertical ionisation energy, as is any that lies above that, and the others keep Hartree–Fock's energies, which are often too deep. The rates depend strongly on those levels, so they're rougher than the peak. It's the total over all the ions that a collision gives, but leaves out excitation followed by autoionisation. Orbitals of like energies are listed together. Atoms beyond Ne have that basis uncontracted, and SBKJC core potentials, after Huo and Kim (Chem. Phys. Lett. 319, 576). Ionisation from those cores is left out.", "on_G₀W₀'s_levels": "The same sum, on ωB97X-D3(BJ)'s orbitals in that basis, with their binding energies from PySCF's G₀W₀ (density-fitted, by analytic continuation), and with no level moved. Each estimates a band of the photoelectron spectrum, without spin–orbit coupling, though beyond about 20 eV a real band often breaks up into satellites. Levels that DFT puts deeper than 40 eV only keep DFT's energies, and are marked so. A level's make-up is Löwdin's, in the free atoms' orbitals. Each spin has levels of its own, which only roughly stand for the ion's multiplets.", "dipole_and_polarisability": "ωB97M-V without its VV10 term, in PySCF, with all electrons in x2c-TZVPPall and diffuse functions. The polarisability is the electronic part alone, from the dipole in small static fields."}, "checks_against_measurements": ["On 13 measured peak cross sections of main-group molecules (etchants, CO2 and halides of Si, Ga, Ge and Sn), BEB on Hartree–Fock's levels is off by a mean of 1.54 Å² (20.6%), and it misses the limits that were set beforehand (20% in values, 50% in their differences, and 85% of those with the right sign). Its mean signed error is -9.8%, and its largest is 3.71 Å². Its differences between related molecules are 38% off, and 10 of the 11 that are clearly not zero have the right sign. On those 13, BEB on G₀W₀'s levels is off by 22.7%, and misses the limits too. On 7 more (alcohols, oxides of nitrogen and C2H2), which are too few to judge, the two are off by 12.5% and 20.6%, or 16.1% and 19.5% with a rough value for SiMe4.", "The rates, and the cross sections away from the peak, aren't checked.", "On 240 measured photoelectron bands up to 20 eV, of 50 small closed-shell molecules with no metal (matched in order), G₀W₀ is off by a mean of 0.24 eV (1.6%) and at most 1.0 eV, which passes the limit of 3% that was set beforehand. On 58 measured first bands of closed shells, many with heavy atoms, G₀W₀ is off by a mean of 0.15 eV (1.3%) and at most 0.5 eV, which passes the limit of 3% that was set beforehand. Radicals' aren't checked.", "On 16 measured polarisabilities (of hydrides, halides, three metallocenes and OsO4), ωB97M-V is off by a mean of 0.31 Å³ (3.6%), which passes the limit of 6% that was set beforehand, as do its trends. It had no case like this one, so this counts as unchecked."], "vertical_ionisation_energy_eV": {"ωB97M-V": 6.11, "PBE0-D3(BJ)": 6.2, "r²SCAN-D4": 6.17, "B2GP-PLYP-D3(BJ)": 6.1}, "Hartree–Fock_orbitals_[binding_eV,kinetic_eV,electrons]": [[7.5, 26.9, 1, "moved to the ionisation energy"], [9.4, 42.5, 1], [10.4, 38.1, 1], [11.4, 28.9, 1], [11.8, 29.5, 1], [11.9, 35.3, 2], [12.6, 34.2, 2], [12.9, 34.0, 2], [13.5, 31.1, 3], [13.7, 31.9, 3], [14.4, 27.2, 6], [14.7, 25.5, 2], [15.1, 26.0, 7], [15.5, 24.7, 1], [16.1, 27.0, 5], [16.5, 25.9, 1], [17.3, 27.3, 2], [18.2, 28.5, 2], [20.7, 34.2, 2], [22.2, 34.9, 2], [25.0, 34.3, 4], [25.6, 32.6, 4], [26.9, 38.3, 2], [28.7, 36.1, 2], [32.6, 43.3, 2], [305.3, 435.9, 16], [422.4, 601.8, 2]], "BEB_cross_section_Å²": {"8 eV": 0.459, "10 eV": 0.924, "12 eV": 1.52, "15 eV": 3.49, "20 eV": 9.45, "30 eV": 18.3, "50 eV": 25.6, "70 eV": 27.1, "100 eV": 26.3, "200 eV": 20.7, "500 eV": 12.0, "1000 eV": 7.26}, "its_peak": {"eV": 73, "Å²": 27.1}, "BEB_rate_coefficient_for_Maxwellian_electrons_m³_per_s": {"kT = 2 eV": {"value": 1.3e-15, "with_the_methods'_highest_and_lowest_ionisation_energies": [1.2e-15, 1.3e-15]}, "kT = 3 eV": {"value": 6.8e-15, "with_the_methods'_highest_and_lowest_ionisation_energies": [6.6e-15, 6.8e-15]}, "kT = 5 eV": {"value": 3.7e-14, "with_the_methods'_highest_and_lowest_ionisation_energies": [3.7e-14, 3.7e-14]}, "kT = 10 eV": {"value": 1.9e-13, "with_the_methods'_highest_and_lowest_ionisation_energies": [1.8e-13, 1.9e-13]}}, "on_G₀W₀'s_levels": {"G₀W₀_levels_[binding_eV,kinetic_eV,electrons,make-up]": [[6.5, 27.5, 1, "44% Si 3p, 21% N 2p"], [8.4, 42.2, 1, "63% N 2p"], [9.1, 39.1, 1, "50% N 2p, 20% C 2p"], [10.7, 29.8, 1, "68% C 2p"], [10.9, 30.4, 1, "67% C 2p"], [11.1, 35.8, 2, "47% C 2p, 28% H 1s"], [11.8, 34.6, 2, "53% C 2p, 38% H 1s"], [12.1, 34.6, 2, "74% C 2p, 24% H 1s"], [12.6, 32.0, 3, "57% C 2p, 29% H 1s"], [12.8, 32.7, 3, "56% C 2p, 29% H 1s"], [13.5, 27.9, 6, "60% C 2p, 37% H 1s"], [13.8, 26.0, 2, "59% C 2p, 38% H 1s"], [14.2, 26.6, 7, "61% C 2p, 32% H 1s"], [14.4, 25.1, 1, "58% C 2p, 30% H 1s"], [14.9, 27.4, 5, "62% C 2p, 24% H 1s"], [15.2, 25.9, 1, "62% C 2p, 21% H 1s"], [15.9, 28.0, 2, "55% C 2p"], [16.6, 29.7, 2, "55% C 2p"], [18.5, 34.4, 2, "29% C 2p, 24% H 1s"], [19.8, 35.7, 2, "29% C 2s, 28% H 1s"], [22.0, 35.2, 4, "50% C 2s, 36% H 1s"], [22.4, 33.4, 4, "48% C 2s, 33% H 1s"], [23.3, 38.7, 2, "38% C 2s, 22% H 1s"], [24.9, 37.0, 2, "61% C 2s, 21% H 1s"], [27.6, 43.7, 2, "36% N 2s, 32% C 2s"], [279.4, 435.5, 16, "99% C 1s", "DFT's"], [391.5, 601.4, 2, "100% N 1s", "DFT's"]], "BEB_cross_section_Å²": {"8 eV": 0.295, "10 eV": 0.874, "12 eV": 1.74, "15 eV": 4.71, "20 eV": 11.8, "30 eV": 21.7, "50 eV": 29.3, "70 eV": 30.6, "100 eV": 29.4, "200 eV": 22.9, "500 eV": 13.2, "1000 eV": 7.95}, "its_peak": {"eV": 70, "Å²": 30.6}, "BEB_rate_coefficient_for_Maxwellian_electrons_m³_per_s": {"kT = 2 eV": 1.3e-15, "kT = 3 eV": 7.8e-15, "kT = 5 eV": 4.5e-14, "kT = 10 eV": 2.2e-13}, "agreement": "Its first level, at 6.55 eV, is 7% above ωB97M-V's vertical ionisation energy. Its peak is 13% above that on Hartree–Fock's levels, and its rate at kT = 3 eV is 14% above theirs."}, "in_ωB97M-V": {"dipole_moment_D": 1.15, "mean_polarisability_Å³": 21.2}, "atoms_in_ωB97X-D3(BJ)_Å": "Si 0.000 0.000 0.000; C 1.537 -0.085 1.092; H 2.026 -1.071 1.093; H 2.271 0.645 0.714; H 1.295 0.186 2.135; C -0.426 1.828 -0.199; H -0.640 2.286 0.782; H -1.282 2.014 -0.863; H 0.447 2.342 -0.631; C -3.351 0.468 1.077; C -2.705 -0.736 0.384; C -2.913 -0.703 -1.134; N -1.289 -0.888 0.757; C -0.961 -2.112 1.506; C -1.648 -2.142 2.875; C -1.224 -3.392 0.702; H -3.204 0.410 2.166; H -2.915 1.414 0.727; H -4.435 0.499 0.874; H -3.230 -1.631 0.751; H -3.987 -0.659 -1.378; H -2.483 -1.602 -1.602; H -2.431 0.176 -1.589; H 0.121 -2.074 1.698; H -2.745 -2.201 2.781; H -1.402 -1.235 3.448; H -1.319 -3.021 3.453; H -2.295 -3.527 0.485; H -0.682 -3.360 -0.256; H -0.887 -4.279 1.263", "run_times": ["ωB97X-D3(BJ) relaxations of a neutral species, with its vibrations, and its single points in four functionals and with spin–orbit coupling, and its ions at that structure, its Hartree–Fock orbitals and its dipole in small fields, in PySCF (30 atoms): 2,233 s on 16 vCPUs (AMD EPYC).", "ωB97X-D3(BJ) single points of a neutral and its cation, with the neutral's Hartree–Fock orbitals and G0W0 levels, in PySCF (30 atoms): 420 s on 16 vCPUs (Intel Xeon)."]}